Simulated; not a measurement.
{"formula": "SrSe", "space_group": "Fm-3m", "property": "an insulator's quasiparticle gap, as photoemission measures it", "method": {"name": "G₀W₀, starting from the crystal as relaxed in r²SCAN+rVV10", "program": "dft", "settings": {"start": "r²SCAN"}, "as_run": ["G₀W₀ from r²SCAN, by the DFT code, on the structure that r²SCAN+rVV10 relaxed in the DFT code, with the screening's full dependence on frequency and without spin–orbit coupling or phonons."], "by_quantity": ["band gap, least direct gap: G₀W₀ from r²SCAN"], "in_general": "One step of many-body perturbation theory corrects a starting functional's band edges for screened exchange and correlation. Excitons, phonons and spin–orbit coupling, which usually lower absorption edges, are left out. Started from r²SCAN it averaged 0.1 eV above 24 simple solids' measured gaps, and started from HSE06 0.3, scattering by 0.2. From r²SCAN, shallow filled d levels left gaps too narrow, by 1.4 eV in CuCl and 0.5 in ZnO, probably partly because our basis is incomplete. The DFT code calculates the quasiparticle levels. Our own scripts extrapolate them in plane waves and k-points, interpolate the corrections onto the crystal's denser bands, and for heavy atoms may estimate spin–orbit coupling from its effect in r²SCAN."}, "notes": ["G₀W₀ from r²SCAN, by the DFT code, on the structure that r²SCAN+rVV10 relaxed in the DFT code, with the screening's full dependence on frequency and without spin–orbit coupling or phonons."], "values": {"band_gap_by_G₀W₀_from_r²SCAN_in_eV": 4.01, "least_direct_gap_by_G₀W₀_from_r²SCAN_in_eV": 4.65, "excess_of_the_least_direct_gap_over_the_band_gap_by_G₀W₀_from_r²SCAN_in_eV": 0.64}, "structure": {"cell": {"a": 6.242}, "sites": [["Sr", "4a", 0, 0, 0], ["Se", "4b", 0.5, 0.5, 0.5]], "relaxed_in": "r²SCAN+rVV10", "starting_structure": "a measured one from the Crystallography Open Database"}, "notes_on_the_results": {"notes": ["Band gap by G₀W₀: 4.01 eV, indirect, from Γ to X. The least direct gap is 4.65 eV, at X.", "In r²SCAN without rVV10, G₀W₀'s two edge states lie 2.64 eV apart. With bare exact exchange in place of r²SCAN's exchange and correlation they would lie 8.8 eV apart, so screening takes back 4.8 eV. The quasiparticles' weights Z are 0.79 at the top and 0.82 at the bottom.", "Convergence: 128 k-points, with the screening and the empty bands cut off at 100 eV, give an unconverged 3.68 eV. Extrapolating the mesh, from 64 and 128 points, changes that by +0.03 eV. Extrapolating the basis, by runs with harder PAW files and cutoffs of up to 600 eV on a coarser mesh, changes it by +0.30 eV. The numerical error is about ±0.06 eV, mostly from the basis.", "Spin–orbit coupling narrows r²SCAN's gap by 0.13 eV, and with its effect on each edge G₀W₀ would give about 3.88 eV."], "on_the_method": {"caveats": ["The numerical error is about ±0.06 eV, mostly from the basis."], "uncertainty_of_the_calculation": {"band gap": "0.06 eV"}}}, "run_times": {"this_calculation": ["G₀W₀@r²SCAN quasiparticle energies with their ground state, 6 runs (2 atoms): from 4 s (2×2×2 k-mesh, 151 bands, 100 eV screening cutoff) to 10 min (2×2×2 k-mesh, 2,043 bands, 600 eV screening cutoff) on 4 vCPUs (Intel Xeon), summing to 15 min.", "r²SCAN single point, 2 runs (2 atoms): 2 s (5×5×5 k-mesh) and 2 s (9×9×9 k-mesh) on 4 vCPUs (Intel Xeon).", "r²SCAN single point with band energies, 2 runs (2 atoms, 5×5×5 k-mesh): 1 s (bands at 46 k-points) and 1 s (bands at 6 k-points) on 4 vCPUs.", "r²SCAN+SOC single point with band energies (2 atoms, 5×5×5 k-mesh, with a search for the band edges over many further k-points): 5 s on 4 vCPUs (AMD EPYC).", "Together these used 62 vCPU-minutes."]}}